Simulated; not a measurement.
{"formula": "(NH4)2SrFe(CN)6", "space_group": "P2_1/c", "property": "Seebeck coefficient against doping and temperature", "of": {"carriers": "holes"}, "method": {"name": "Boltzmann equation at a constant relaxation time, on HSE06's bands with spin–orbit coupling, as our own script fitted them to its levels and r²SCAN's", "program": "The DFT code and BoltzTraP2 26.3.1", "known_error": "In our only tests with gaps over 1 eV in r²SCAN, on three oxides and TiCoSb, whose gaps reach 2.2 eV, it fell short of all 14 measured coefficients, typically by a third. Our checks add no k-points between the lines that a note describes, so a value can occasionally be off by several times what they show, above all where many bands cross near an edge, as in a supercell."}, "notes": ["Each mass is that of one parabolic band with as many holes and the same conductivity or Seebeck coefficient.", "The values without an axis are for grains of all orientations side by side. In so low a symmetry the axes are the conductivity's principal ones, which are found anew at each doping and temperature.", "While one sign of carrier conducts, the coefficient depends on how the relaxation time changes with energy, and not on its length. The second set of values has scattering in proportion to the density of states, which in doped crystals missed measurements by more, nearly always falling short, and sometimes had the wrong sign.", "Doping only moves the Fermi level in the static crystal's bands, which is crude at 10²¹ per cm³. Phonon drag and polarons are left out, and whether the crystal can be so doped or so heated isn't calculated.", "The remaining notes are on the crystal's structure and ground state.", "The gap in r²SCAN+rVV10 is typically 20 to 30% too narrow, by our tests."], "caution": "Some of these results are doubtful; see the notes after them.", "values": {"net_doping_per_cm3": [1e+18, 1e+19, 1e+20, 1e+21], "seebeck_coefficient_microvolt_per_K": {"300 K": [764, 566, 368, 172], "600 K": [822, 624, 426, 228], "900 K": [847, 648, 450, 250]}, "seebeck_coefficient_with_scattering_by_density_of_states_microvolt_per_K": {"300 K": [734, 536, 340, 160], "600 K": [813, 614, 416, 220], "900 K": [842, 643, 445, 246]}, "seebeck_coefficient_by_axis_microvolt_per_K": {"best conducting": {"300 K": [767, 568, 370, 169], "600 K": [810, 612, 413, 213], "900 K": [833, 634, 436, 236]}, "second": {"300 K": [758, 559, 361, 166], "600 K": [818, 619, 421, 223], "900 K": [842, 644, 445, 246]}, "third": {"300 K": [779, 581, 385, 204], "600 K": [867, 669, 470, 275], "900 K": [884, 685, 487, 287]}}, "conductivity_over_relaxation_time_1e18_per_ohm_m_s": {"300 K": [0.0015, 0.015, 0.15, 1.3], "600 K": [0.00093, 0.0093, 0.092, 0.86], "900 K": [0.0007, 0.007, 0.069, 0.66]}, "conductivity_over_relaxation_time_by_axis_1e18_per_ohm_m_s": {"best conducting": {"300 K": [0.0021, 0.021, 0.2, 1.8], "600 K": [0.0012, 0.012, 0.12, 1.1], "900 K": [0.00084, 0.0084, 0.084, 0.79]}, "second": {"300 K": [0.0019, 0.019, 0.19, 1.6], "600 K": [0.0011, 0.011, 0.11, 1.0], "900 K": [0.00083, 0.0083, 0.082, 0.78]}, "third": {"300 K": [0.00057, 0.0057, 0.056, 0.48], "600 K": [0.00046, 0.0046, 0.046, 0.45], "900 K": [0.00042, 0.0042, 0.042, 0.41]}}, "fermi_level_below_the_valence_band_top_eV": {"300 K": [-0.18, -0.12, -0.06, 0.01], "600 K": [-0.41, -0.29, -0.17, -0.05], "900 K": [-0.66, -0.48, -0.3, -0.11]}, "conductivity_mass_in_electron_masses": {"300 K": [18, 19, 19, 22], "600 K": [30, 30, 30, 33], "900 K": [40, 41, 41, 43]}, "seebeck_mass_in_electron_masses": {"300 K": [8.2, 8.2, 8.1, 7.5], "600 K": [6.4, 6.4, 6.4, 6.1], "900 K": [5.1, 5.1, 5.1, 4.9]}, "highest_power_factor_over_relaxation_time_1e10_W_per_m_K2_s": {"300 K": 3.9, "600 K": 4.5, "900 K": 4.1}, "doping_at_that_power_factor_per_cm3": {"300 K": 8e+20, "600 K": 1e+21, "900 K": 1e+21}, "seebeck_coefficient_at_that_power_factor_microvolt_per_K": {"300 K": 188, "600 K": 228, "900 K": 250}, "gap_of_these_bands_eV": 5.89}, "structure": {"cell": {"a": 7.386, "b": 7.401, "c": 13.087, "beta": 124.45}, "sites": [["Sr", "2a", 0, 0, 0], ["Fe", "2d", 0.5, 0, 0.5], ["C", "4e", 0.2775, 0.0268, 0.3326], ["C", "4e", 0.305, 0.6179, 0.0265], ["C", "4e", 0.4167, 0.2207, 0.5322], ["N", "4e", 0.1352, 0.0502, 0.2281], ["N", "4e", 0.1843, 0.6867, 0.0458], ["N", "4e", 0.238, 0.0369, 0.7499], ["N", "4e", 0.3627, 0.1423, 0.0523], ["H", "4e", 0.1174, 0.0003, 0.7627], ["H", "4e", 0.2075, 0.5255, 0.171], ["H", "4e", 0.2333, 0.1748, 0.7408], ["H", "4e", 0.389, -0.0058, 0.8254]], "relaxed_in": "r²SCAN+rVV10", "starting_structure": "a measured one from the Crystallography Open Database"}, "ground_state": {"method": "r²SCAN+rVV10", "program": "dft", "energy_above_hull_meV_per_atom": 107, "magnetic_order": "none"}, "notes_on_the_results": {"notes": ["The holes are so heavy that they may hop rather than move in bands, which the calculation assumes.", "The bands are r²SCAN's, corrected by a fit to HSE06's own levels at 47 k-points. Near the edges the fit misses a point that is left out of it by about 13 meV, on average.", "The bands have a gap of 5.89 eV, against a gap of 4.70 eV in r²SCAN with spin–orbit coupling.", "Within 0.3 eV of their top, the valence bands have maxima at the zone-boundary point k = (0.5, 0.5, −0.5) (one valley), at the zone-boundary point k = (0.5, 0.5, −0.5) (one valley, 0.02 eV lower), at the zone-boundary point k = (0.5, 0.5, −0.5) (one valley, 0.10 eV lower), at the zone-boundary point k = (0.5, 0.5, −0.5) (one valley, 0.13 eV lower) and further off at other points. Here k is in the reciprocal axes of the conventional cell. Valleys with a barrier of under 15 meV between them count as one. Where two bands cross, the interpolation can make the crossing look like a valley.", "The sums count the calculated bands' states within 1.2 eV of the band edges, with BoltzTraP2's limit on the Fermi function's argument (fd._FD_XMAX) set to 60. For the second set, our script finds the mean squared velocity at each energy in bins of 0.005 meV, on up to eight randomly shifted k-meshes.", "BoltzTraP2 interpolated the bands from 279 k-points that symmetry leaves distinct, and misses further points near the edges by about 1 meV. The crystal's lattice planes lie up to 10.8 Å apart, so each k-point near a band edge was put on a line of 12 across the zone, at right angles to those planes. As a check, the sums were repeated with lines of half as many, and with a Fourier series that is smoother from one line to the next, each time with other random shifts. That changes the given tables of Seebeck coefficients and conductivities by 3% or less, with a coefficient's size taken as at least 86 μV/K and at most 500.", "The highest power factor is sought among the dopings of 10¹⁷ to 10²¹ per cm³ that give the coefficient the carriers' own sign, and leave the Fermi level within 0.5 eV of the gap. At 600 and 900 K it is still rising at one of those limits."]}, "run_times": {"this_property": ["r²SCAN single point, 2 runs (48 atoms): 7 s (18 k-points) and 17 s (72 k-points) on 16 vCPUs (AMD EPYC).", "r²SCAN single point with band energies, 3 runs (48 atoms, 18 k-points): from 10 s (bands at 15 k-points) to 15 s (bands at 54 k-points) on 16 vCPUs (AMD EPYC), summing to 38 s.", "r²SCAN+SOC single point with band energies, 5 runs (48 atoms, 18 k-points): from 27 s (bands at 5 k-points) to 1.9 min (bands at 44 k-points) on 16 vCPUs (Intel Xeon), summing to 5.8 min.", "Gaussian-process model of a hybrid's correction to the bands, 4 runs: 2 s each on 4 vCPUs (AMD EPYC), summing to 8 s.", "HSE06+SOC single point with band energies, 6 runs (48 atoms, 8 k-points, light settings): from 2.4 min (bands at 6 k-points) to 3.8 min (bands at 9 k-points) on 32 vCPUs (Intel Xeon), summing to 18 min.", "r²SCAN+SOC single point with band energies, 4 runs (48 atoms, 18 k-points): from 3.1 min to 5.2 min (both of those: bands at 52 k-points) on 16 vCPUs (Intel Xeon), summing to 16 min.", "BoltzTraP2, band interpolation and Boltzmann transport, 3 runs (48 atoms, 24 bands): from 23 s to 28 s (both of those: 279 irreducible k-points) on 4 vCPUs (AMD EPYC), summing to 78 s.", "BoltzTraP2, band interpolation and search for valleys (48 atoms, 24 bands, 78 irreducible k-points): 3 s on 4 vCPUs (AMD EPYC).", "Together these used 16 vCPU-hours."]}}